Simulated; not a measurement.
{"formula": "Mg7Zn3", "space_group": "C2/m", "property": "relaxed structure and formation energy", "method": {"name": "r²SCAN", "program": "dft", "known_error": "On alloys and other crystals with few anions or none in our tests, it missed measured formation enthalpies by 0.05 eV per atom and volumes by 1.5% on average. Its competing phases and elements may have used any of our builds. Put on one zero, their energies agreed within 0.13 meV per atom in nine of ten, but about one magnetic run in fifty ended in another state."}, "notes": ["A learned potential took the relaxation's first steps, and DFT finished it. No distortion of lower symmetry was looked for, except any that an order of spins or orbitals brings, so the crystal may be unstable against one.", "The hull is built from a list of measured and predicted phases of these elements, in the same method. Most of those were relaxed by a learned potential and then loosely by DFT, which in a few left the potential's cell as it was.", "The states at the Fermi level are averaged over about 0.1 eV.", "A label such as Mg1 counts that element's sites, in the structure's order.", "The formation energy is relative to hcp Mg and hcp Zn.", "Our list of phases has no other structure of this formula, so none was compared."], "values": {"formation_energy_eV_per_atom": -0.037, "energy_above_hull_meV_per_atom": 37, "cohesive_energy_eV_per_atom": 1.68, "band_gap_eV": 0.0, "states_at_fermi_level_per_eV_per_atom": 0.34, "unenhanced_sommerfeld_coefficient_mJ_per_K2_per_mol_of_atoms": 0.79, "density_g_per_cm3": 3.12, "volume_Å3_per_atom": 19.48, "magnetic_order": "none", "dimensions_of_bonding": 3, "is_polar": false, "nearest_neighbours_Å": {"Mg–Zn": 2.73}, "neighbours": {"Mg1": "4 Zn (2 at 2.73 and 2 at 3.01 Å) and 8 Mg (4 at 3.09 and 4 at 3.21 Å) [cuboctahedron]", "Mg2": "5 Zn at 2.80 to 3.19 Å and 6 Mg at 3.04 to 3.19 Å", "Mg3": "5 Zn (1 at 2.84, 2 at 2.87 and 2 at 3.49 Å) and 8 Mg at 3.01 to 3.19 Å", "Mg4": "4 Zn (2 at 2.83 and 2 at 3.07 Å) and 9 Mg at 3.01 to 3.34 Å", "Zn1": "12 Mg (8 at 2.83 to 3.01 and 4 at 3.49 Å)", "Zn2": "10 Mg at 2.73 to 3.19 Å"}, "shortest_distances_of_other_pairs_Å": {"Zn–Zn": 3.73}, "lowest_mixture_of_other_formulas": [{"formula": "Mg", "share_of_atoms": 0.55}, {"formula": "MgZn2", "space_group": "P6_3/mmc", "share_of_atoms": 0.45, "formation_energy_eV_per_atom": -0.165, "structure_is_from": "the Materials Project"}], "energy_above_that_mixture_meV_per_atom": 37}, "measured": ["Measured on Mg70Zn30 (amorphous): density 2.92 g/cm³."], "structure": {"cell": {"a": 14.635, "b": 4.559, "c": 6.013, "beta": 103.82}, "sites": [["Mg", "2a", 0, 0, 0], ["Mg", "4i", 0.2036, 0, 0.659], ["Mg", "4i", 0.3733, 0, 0.1039], ["Mg", "4i", 0.4128, 0, 0.6356], ["Zn", "2c", 0, 0, 0.5], ["Zn", "4i", 0.1894, 0, 0.1808]], "relaxed_in": "r²SCAN", "before_relaxation": {"source": "a calculated one from the Alexandria database", "space_group": "C2/m", "cell": {"a": 15.278, "b": 4.568, "c": 5.984, "beta": 106.86}, "sites": [["Mg", "2a", 0, 0, 0], ["Mg", "4i", 0.2045, 0, 0.6542], ["Mg", "4i", 0.3775, 0, 0.1214], ["Mg", "4i", 0.4109, 0, 0.647], ["Zn", "2c", 0, 0, 0.5], ["Zn", "4i", 0.1917, 0, 0.1656]]}}, "notes_on_the_results": {"notes": ["The relaxed crystal is itself among the listed phases, one from Alexandria.", "No lower state came from starting with parallel spins."]}, "run_times": {"relaxation_and_ground_state": ["The learned potential PET-MAD, first guess at the structure, which DFT may not use (10 atoms): 10 s on 4 vCPUs (Intel Xeon).", "r²SCAN single point, 2 runs (10 atoms): 9 s (200 k-points, light settings) and 16 s (60 k-points, spin-polarised) on 4 vCPUs (AMD EPYC).", "r²SCAN single point, 3 runs (10 atoms): from 9 s to 9 s (both of those: 200 k-points, spin-polarised, light settings) on 16 vCPUs (AMD EPYC), summing to 27 s.", "r²SCAN relaxation, 2 runs (10 atoms): 11 s (200 k-points, 6 steps) and 15 s (450 k-points, 4 steps) on 16 vCPUs (AMD EPYC).", "r²SCAN single point with band energies (10 atoms, 240 k-points, bands at 339 k-points): 13 s on 16 vCPUs (AMD EPYC).", "Together these used 20 vCPU-minutes."]}}